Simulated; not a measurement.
{"formula": "NaAg5Br6", "space_group": "C2/m", "property": "spin–orbit splittings at the band edges", "method": {"name": "r²SCAN with spin–orbit coupling", "program": "dft", "known_error": "In our tests on 11 semiconductors with no atom heavier than tellurium, r²SCAN's split-off energies were typically 5% under the measured ones (in Carrier and Wei, arXiv:cond-mat/0403409), while its gaps are usually too narrow, and its spin splittings have had only one test against measurement (Sakano et al., arXiv:1205.3005)."}, "notes": ["The bands, and so the gap, were made self-consistent with spin–orbit coupling, with no atom moved.", "The crystal has an inversion, which with time reversal keeps every level twofold, so no band's spins are split.", "Coordinates of k are in the reciprocal axes of the conventional cell.", "The remaining notes are on the crystal's structure and ground state.", "r²SCAN+rVV10 puts Cu's and Ag's filled d levels too high, so such a compound's gap is typically 1 to 2 eV too narrow, and can close."], "structure": {"cell": {"a": 7.052, "b": 12.216, "c": 7.055, "beta": 109.41}, "sites": [["Na", "2a", 0, 0, 0], ["Ag", "2d", 0, 0.5, 0.5], ["Ag", "4g", 0, 0.3324, 0], ["Ag", "4h", 0, 0.1644, 0.5], ["Br", "4i", 0.2538, 0, 0.7477], ["Br", "8j", 0.2463, 0.3311, 0.7478]], "relaxed_in": "r²SCAN+rVV10", "starting_structure": "a calculated one from the Alexandria database"}, "values": {"r²SCAN_gap_without_the_coupling_eV": 1.63, "r²SCAN_gap_with_the_coupling_eV": 1.6, "valence_top_at": "zone-boundary point k = (0, 1, 0)", "conduction_bottom_at": "Γ", "valence_spin_splitting_meV": 0, "valence_spin_splitting_coefficient_α_eV_Å": 0, "conduction_spin_splitting_meV": 0, "conduction_spin_splitting_coefficient_α_eV_Å": 0}, "ground_state": {"method": "r²SCAN+rVV10", "program": "dft", "energy_above_hull_meV_per_atom": 6, "magnetic_order": "none"}, "notes_on_the_results": {"notes": ["Without the coupling, neither edge is a threefold level that lies clear of the other bands, so no split-off energy is given."]}, "run_times": {"this_property": ["r²SCAN single point, 2 runs (12 atoms): 12 s (36 k-points) and 22 s (135 k-points) on 4 vCPUs (Intel Xeon).", "r²SCAN single point with band energies (12 atoms, 36 k-points, bands at 65 k-points): 9 s on 16 vCPUs (Intel Xeon).", "r²SCAN single point with band energies (12 atoms, 36 k-points, bands at 46 k-points): 17 s on 4 vCPUs (Intel Xeon).", "r²SCAN+SOC single point with band energies (12 atoms, 36 k-points, with a search for the band edges over many further k-points): 7 s on 16 vCPUs (AMD EPYC).", "Together these used 7.7 vCPU-minutes."]}}